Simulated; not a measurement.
{"material": "amorphous SiO₂/largely crystalline HfO₂ with an oxide layer of 50% Dy and 50% Pa", "family": "dipole layers between amorphous silica and largely crystalline hafnia", "design": {"dopant": "Dy", "codopant": "Pa", "share": 50}, "added_cations_1e14_per_cm2": {"Dy": 3.63, "Pa": 3.63}, "method": "Learned potentials made this structure. NEP89 quenched the two films, and PET-MAD relaxed them, and then, with every mass set to 25 u, melted the middle of the stack at 5000 K, held it at 3200 K for 4.5 ps, cooled it to 1400 K in 9 ps and then to 100 K, and relaxed it. r²SCAN in our DFT code at 500 eV (PAW, Γ point, dipole correction) then relaxed it for up to 12 steps, towards 0.12 eV/Å. Atoms tagged 0 stayed where the potentials put them, and those tagged 2 moved as one body. The undoped stacks' and crystalline oxides' values were calculated beforehand in our DFT code, with the same PAW files. A threshold shift is the vacuum step of a blank, which is the same stack with a layer of HfO₂, less this stack's. The learned potential is poor for open 4f shells, so it melted Y in place of Dy, and only the DFT relaxation tells the two apart. There Dy is trivalent, with its 4f electrons held in the core, so their levels are left out of the gap.", "check_against_measurements": "This method missed its check: for six elements, differences between mean shifts were 0.32 V off, where 0.25 was allowed and predicting no change gives 0.44. That supports a large change's direction, and not its size. The other quantities are unchecked. Measured with Dy alone, in other stacks: about −0.25 V from a 1 nm cap, of which an unknown share reached the interface (Van Elshocht et al., Journal of Vacuum Science and Technology B 27, 209, 2009). No measured shift was compared for Pa.", "limits": "There is no silicon channel, gate metal or fixed charge, and the layer was put at the interface by hand. The potentials have no explicit long-range electrostatics. PET-MAD's energies favour large dipoles more than r²SCAN's do, so it probably exaggerates differences between layers. The slab's free faces can set its gap. The melt's height is fixed by an assumed volume for each oxide, which the added thickness mostly repeats.", "note": "This is one small glass. Its step scatters from glass to glass by 0.6 to 1.2 V, depending on the layer, so only the mean of many is a prediction. A state's shares are as our DFT code divides it among the atoms, and another division would give other shares.", "caution": "Some of these results are doubtful; see the notes after them.", "zero_of_the_shifts": "The blank only adds HfO₂ to HfO₂, which should shift nothing, yet its vacuum step lies 0.26 ± 0.05 V from that of the stack with no layer, for an unknown cause. So the zero of these shifts is unsure by about that much, and those from the blank were mostly more negative than the measured ones. This layer's mean shift is negative from the blank and positive from the stack with no layer, so the calculation doesn't show which way it moves a threshold.", "threshold_shift_of_all_cells_V": {"mean": -0.192, "standard_error": 0.068, "cells": 128, "mean_from_the_stack_with_no_layer": 0.073}, "r2SCAN": {"vacuum_step_hafnia_less_silica_eV": -1.255, "slab_gap_eV": 2.859, "highest_filled_state_shares": {"O": 0.96, "Si": 0.0, "Hf": 0.04, "Dy": 0.0, "Pa": 0.0}, "lowest_empty_state_shares": {"O": 0.13, "Si": 0.01, "Hf": 0.0, "Dy": 0.0, "Pa": 0.86}, "threshold_shift_V": -0.57, "largest_force_left_eV_per_angstrom": 0.052, "dopants": {"Dy": {"effective_coordination_number": 5.36, "oxygen_bond_angstrom": 2.279, "share_of_its_oxygens_on_Si": 0.42, "share_of_its_oxygens_on_Hf": 0.42}, "Pa": {"effective_coordination_number": 5.58, "oxygen_bond_angstrom": 2.182, "share_of_its_oxygens_on_Si": 0.5, "share_of_its_oxygens_on_Hf": 0.35}}, "Si_O_Si_bridges": 40, "oxygens_on_one_Si": 16, "O_O_bonds": 0}, "structure_from_the_learned_potentials": {"cell_angstrom": [10.5, 10.5, 30.0], "elements": "O Si O O O O O O Si Si O O O Si O O O Si O O Si O O O Si Si O Si Si Si Si O O O O O O Si Si O Si O Si O O O O O Si Si O O O Si O O O Si O O Si O Si O O Si Si O O O O O Hf O O O Hf O O O O O O O O O Hf O Hf O O O O O O O Hf O O O O O Hf O Hf O O O Hf O Hf Hf Hf O O O Hf O Hf Hf O O O Hf Hf O Hf O Hf O O Hf O O O Hf O Hf Hf Hf O Hf O O O Dy O O O Dy O Pa Pa Dy Pa O O Pa O O O O O O Dy O O O", "tags": "110000110001111101010001101100011000100010010101110001001001010101101000212111222211222212122122111221111212222212121111211221222122111112122111111111111111111111111111", "positions_angstrom": [[9.133, 5.03, 12.929], [0.772, 1.115, 9.55], [7.84, 9.416, 5.96], [8.157, 5.403, 7.75], [1.144, 0.239, 6.207], [3.814, 4.537, 5.948], [2.94, 8.85, 11.765], [6.645, 0.984, 10.064], [5.002, 1.686, 6.483], [2.759, 5.348, 6.91], [5.724, 2.92, 5.737], [4.388, 10.15, 9.93], [6.447, 1.69, 13.676], [3.224, 10.245, 11.003], [6.388, 4.371, 12.429], [3.753, 4.56, 12.341], [7.448, 3.324, 9.258], [9.238, 5.847, 11.522], [1.737, 1.59, 8.329], [8.264, 1.985, 15.529], [8.158, 5.497, 6.122], [0.932, 2.723, 6.009], [3.029, 6.828, 6.329], [9.27, 4.983, 10.146], [7.102, 8.122, 11.947], [9.995, 9.21, 9.013], [9.953, 8.654, 10.493], [0.016, 1.72, 12.262], [6.322, 9.556, 6.526], [4.019, 7.942, 6.944], [8.679, 4.283, 8.8], [5.191, 5.642, 10.332], [8.012, 6.882, 11.462], [1.177, 5.092, 6.809], [6.14, 9.698, 8.144], [0.122, 8.522, 5.964], [10.282, 0.102, 12.533], [4.744, 5.787, 8.806], [5.435, 4.437, 6.191], [9.903, 0.354, 9.062], [5.142, 4.411, 11.454], [5.652, 0.36, 5.866], [0.051, 3.935, 6.587], [1.351, 2.106, 13.103], [9.838, 3.474, 7.982], [5.088, 3.101, 10.435], [8.956, 8.503, 8.0], [1.739, 0.068, 10.387], [5.21, 1.387, 14.601], [6.136, 2.386, 9.424], [4.578, 7.365, 8.381], [5.369, 8.294, 6.113], [9.338, 4.465, 5.633], [3.104, 5.285, 13.648], [8.583, 6.984, 5.722], [2.973, 9.179, 6.854], [0.285, 2.147, 10.703], [1.333, 9.26, 6.811], [5.412, 1.902, 8.028], [9.134, 2.24, 12.868], [9.041, 8.372, 6.378], [4.176, 5.519, 14.867], [1.845, 1.586, 6.71], [6.72, 8.956, 10.607], [5.596, 4.886, 7.754], [2.614, 1.168, 13.481], [5.999, 10.044, 9.701], [3.397, 1.702, 6.3], [5.654, 7.612, 12.531], [3.217, 5.222, 8.493], [0.969, 8.95, 8.368], [6.674, 5.241, 5.493], [6.47, 7.673, 24.081], [4.016, 2.434, 20.897], [10.427, 5.934, 24.454], [1.285, 8.474, 19.628], [4.414, 10.249, 16.785], [1.526, 2.866, 19.673], [2.369, 9.43, 24.502], [5.174, 9.422, 24.451], [2.687, 4.175, 22.678], [10.468, 4.186, 22.491], [3.814, 9.333, 20.714], [6.75, 5.141, 20.213], [2.369, 5.924, 24.496], [7.943, 0.676, 22.69], [6.469, 0.673, 24.078], [7.615, 9.427, 24.507], [0.135, 4.038, 20.418], [10.474, 0.677, 22.494], [4.425, 1.117, 18.469], [10.419, 2.438, 24.445], [2.693, 0.675, 22.686], [2.423, 4.143, 17.265], [5.224, 7.667, 22.493], [7.946, 7.68, 22.697], [9.265, 2.809, 16.96], [1.265, 5.937, 20.016], [9.598, 4.246, 15.53], [5.216, 4.172, 22.485], [2.363, 2.429, 24.496], [0.371, 8.145, 14.166], [4.89, 0.597, 20.394], [9.234, 2.546, 20.79], [5.077, 4.181, 20.392], [10.476, 7.691, 22.502], [7.788, 9.009, 13.092], [7.94, 4.181, 22.684], [3.807, 5.924, 22.968], [7.61, 2.426, 24.496], [9.058, 5.93, 22.981], [1.219, 4.179, 24.074], [1.437, 5.673, 17.973], [5.222, 0.669, 22.49], [9.182, 9.538, 20.754], [5.172, 5.918, 24.446], [2.949, 7.525, 20.154], [6.155, 9.458, 17.392], [10.087, 7.788, 20.291], [8.088, 5.553, 18.897], [5.168, 2.425, 24.443], [6.712, 6.519, 17.742], [9.039, 7.425, 18.597], [1.225, 7.68, 24.084], [1.22, 0.679, 24.079], [5.882, 7.491, 15.455], [3.809, 9.426, 22.973], [7.615, 5.923, 24.505], [9.053, 2.43, 22.971], [10.044, 4.555, 18.471], [10.425, 9.438, 24.465], [3.804, 2.426, 22.967], [3.915, 5.829, 20.833], [6.409, 2.255, 20.016], [6.59, 10.2, 20.159], [6.276, 2.39, 17.997], [3.413, 8.55, 16.019], [6.465, 4.174, 24.073], [8.186, 0.811, 20.163], [9.062, 9.43, 22.985], [2.694, 7.678, 22.689], [2.256, 2.245, 17.954], [2.096, 10.274, 14.149], [0.904, 6.863, 16.497], [5.402, 1.68, 16.219], [7.779, 3.581, 13.86], [0.189, 6.549, 11.874], [8.685, 6.808, 15.448], [2.736, 6.866, 13.316], [1.184, 9.283, 15.969], [1.674, 4.735, 14.166], [7.7, 8.204, 16.651], [4.389, 8.056, 14.099], [4.77, 5.841, 16.958], [10.451, 5.927, 14.62], [5.0, 10.253, 14.754], [0.508, 1.956, 17.19], [0.769, 8.621, 12.173], [8.186, 1.374, 18.252], [3.507, 0.849, 12.142], [9.16, 9.598, 15.888], [2.479, 0.303, 17.082], [9.271, 5.861, 20.768], [3.235, 6.756, 18.305], [8.43, 0.32, 14.028], [3.714, 2.005, 14.355], [4.973, 3.954, 18.318], [7.591, 3.905, 17.662]]}, "structure_after_r2SCAN": {"cell_angstrom": [10.5, 10.5, 30.0], "elements": "O Si O O O O O O Si Si O O O Si O O O Si O O Si O O O Si Si O Si Si Si Si O O O O O O Si Si O Si O Si O O O O O Si Si O O O Si O O O Si O O Si O Si O O Si Si O O O O O Hf O O O Hf O O O O O O O O O Hf O Hf O O O O O O O Hf O O O O O Hf O Hf O O O Hf O Hf Hf Hf O O O Hf O Hf Hf O O O Hf Hf O Hf O Hf O O Hf O O O Hf O Hf Hf Hf O Hf O O O Dy O O O Dy O Pa Pa Dy Pa O O Pa O O O O O O Dy O O O", "tags": "110000110001111101010001101100011000100010010101110001001001010101101000212111222211222212122122111221111212222212121111211221222122111112122111111111111111111111111111", "positions_angstrom": [[8.952, 4.932, 12.828], [0.784, 1.095, 9.542], [7.84, 9.416, 5.96], [8.157, 5.403, 7.75], [1.144, 0.239, 6.207], [3.814, 4.537, 5.948], [3.003, 8.821, 11.71], [6.663, 0.98, 10.058], [5.002, 1.686, 6.483], [2.759, 5.348, 6.91], [5.724, 2.92, 5.737], [4.373, 10.202, 9.874], [6.399, 1.495, 13.528], [3.221, 10.231, 10.953], [6.181, 4.283, 12.502], [3.568, 4.503, 12.176], [7.448, 3.324, 9.258], [9.128, 5.82, 11.484], [1.737, 1.59, 8.329], [8.201, 1.836, 15.401], [8.158, 5.497, 6.122], [0.932, 2.723, 6.009], [3.029, 6.828, 6.329], [9.297, 4.985, 10.117], [6.974, 8.038, 11.901], [9.995, 9.21, 9.013], [10.025, 8.601, 10.483], [-0.02, 1.61, 12.229], [6.322, 9.556, 6.526], [4.019, 7.942, 6.944], [8.679, 4.283, 8.8], [5.173, 5.606, 10.331], [7.907, 6.843, 11.347], [1.177, 5.092, 6.809], [6.14, 9.698, 8.144], [0.122, 8.522, 5.964], [10.25, -0.015, 12.462], [4.744, 5.787, 8.806], [5.435, 4.437, 6.191], [9.903, 0.354, 9.062], [5.032, 4.356, 11.419], [5.652, 0.36, 5.866], [0.051, 3.935, 6.587], [1.27, 1.978, 13.151], [9.838, 3.474, 7.982], [5.049, 3.064, 10.394], [8.956, 8.503, 8.0], [1.72, 0.005, 10.366], [5.176, 1.176, 14.465], [6.138, 2.377, 9.413], [4.578, 7.365, 8.381], [5.369, 8.294, 6.113], [9.338, 4.465, 5.633], [2.889, 5.236, 13.455], [8.583, 6.984, 5.722], [2.973, 9.179, 6.854], [0.321, 2.116, 10.71], [1.333, 9.26, 6.811], [5.412, 1.902, 8.028], [9.073, 2.115, 12.775], [9.041, 8.372, 6.378], [3.97, 5.528, 14.657], [1.845, 1.586, 6.71], [6.635, 8.941, 10.604], [5.596, 4.886, 7.754], [2.55, 1.04, 13.445], [5.984, 10.06, 9.686], [3.397, 1.702, 6.3], [5.546, 7.444, 12.445], [3.217, 5.222, 8.493], [0.969, 8.95, 8.368], [6.674, 5.241, 5.493], [6.404, 7.467, 23.871], [3.937, 2.23, 20.684], [10.36, 5.729, 24.244], [1.195, 8.241, 19.345], [4.323, 10.087, 16.639], [1.458, 2.714, 19.434], [2.302, 9.225, 24.292], [5.107, 9.216, 24.241], [2.62, 3.97, 22.468], [10.401, 3.981, 22.281], [3.73, 9.138, 20.505], [6.674, 4.926, 20.043], [2.303, 5.719, 24.285], [7.876, 0.471, 22.48], [6.402, 0.468, 23.868], [7.548, 9.221, 24.297], [0.058, 3.848, 20.226], [10.407, 0.472, 22.284], [4.349, 0.955, 18.275], [10.352, 2.232, 24.235], [2.626, 0.47, 22.476], [2.411, 4.044, 17.082], [5.157, 7.462, 22.282], [7.879, 7.475, 22.486], [9.241, 2.687, 16.788], [1.19, 5.758, 19.852], [9.498, 4.135, 15.368], [5.15, 3.967, 22.275], [2.296, 2.224, 24.286], [0.234, 8.103, 14.075], [4.822, 0.395, 20.195], [9.178, 2.36, 20.592], [4.993, 3.971, 20.19], [10.409, 7.486, 22.292], [7.616, 8.891, 13.089], [7.873, 3.976, 22.474], [3.741, 5.719, 22.758], [7.544, 2.221, 24.286], [8.991, 5.725, 22.77], [1.153, 3.973, 23.864], [1.359, 5.519, 17.805], [5.156, 0.463, 22.28], [9.126, 9.33, 20.551], [5.106, 5.712, 24.236], [2.866, 7.332, 19.978], [5.97, 9.23, 17.292], [10.011, 7.578, 20.085], [7.984, 5.356, 18.726], [5.101, 2.22, 24.233], [6.6, 6.314, 17.583], [8.919, 7.25, 18.401], [1.158, 7.475, 23.874], [1.153, 0.474, 23.869], [5.759, 7.309, 15.352], [3.742, 9.22, 22.763], [7.548, 5.718, 24.295], [8.986, 2.225, 22.761], [9.977, 4.391, 18.272], [10.358, 9.233, 24.255], [3.737, 2.221, 22.756], [3.837, 5.622, 20.617], [6.342, 2.053, 19.84], [6.535, 10.015, 19.955], [6.262, 2.197, 17.832], [3.299, 8.383, 15.863], [6.398, 3.969, 23.863], [8.139, 0.609, 19.99], [8.995, 9.225, 22.775], [2.627, 7.472, 22.479], [2.241, 2.109, 17.749], [2.032, 10.096, 14.008], [0.803, 6.715, 16.333], [5.432, 1.43, 16.071], [7.694, 3.414, 13.762], [0.026, 6.535, 11.968], [8.553, 6.649, 15.308], [2.501, 6.822, 13.134], [1.09, 9.09, 15.916], [1.498, 4.622, 13.985], [7.572, 8.015, 16.552], [4.292, 7.882, 14.007], [4.644, 5.639, 16.797], [10.3, 5.843, 14.458], [4.915, 10.05, 14.579], [0.522, 1.88, 16.903], [0.85, 8.544, 12.164], [8.181, 1.225, 18.1], [3.454, 0.847, 12.091], [9.012, 9.429, 15.834], [2.38, 0.115, 16.959], [9.197, 5.658, 20.558], [3.16, 6.584, 18.125], [8.419, 0.164, 13.943], [3.659, 1.82, 14.361], [4.914, 3.75, 18.114], [7.532, 3.732, 17.492]]}, "notes_on_the_results": {"known_limit": "Where our DFT code holds a lanthanide's 4f shell in the core, it uses pslibrary's PAW files with an added f projector. That projector was set by agreement with VASP, so a repeat in VASP isn't wholly independent. "}, "run_times": ["melt and quench of 2 cells with the learned potential PET-MAD, 64 runs (168 atoms): 2,068 to 5,717 s each on 4 vCPUs (AMD EPYC, Intel Xeon).", "r²SCAN relaxation in our DFT code, 128 runs (168 atoms): 324 to 1,745 s each on 16 vCPUs (AMD EPYC, Intel Xeon).", "HSE06 single point in our DFT code, 4 runs (168 atoms): 558 to 1,203 s each on 16 vCPUs (AMD EPYC, Intel Xeon)."]}